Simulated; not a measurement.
{"material": "amorphous SiO₂/largely crystalline HfO₂ with an oxide layer of In", "family": "dipole layers between amorphous silica and largely crystalline hafnia", "design": {"dopant": "In", "codopant": null, "share": 50}, "added_cations_1e14_per_cm2": {"In": 7.26}, "method": "Learned potentials made this structure. NEP89 quenched the two films, and PET-MAD relaxed them, and then, with every mass set to 25 u, melted the middle of the stack at 5000 K, held it at 3200 K for 4.5 ps, cooled it to 1400 K in 9 ps and then to 100 K, and relaxed it. r²SCAN at 500 eV (PAW, Γ point, dipole correction) then relaxed it for up to 12 steps, towards 0.12 eV/Å. Atoms tagged 0 stayed where the potentials put them, and those tagged 2 moved as one body. The undoped stacks' and crystalline oxides' values were calculated beforehand in the DFT code, with the same PAW files. A threshold shift is the vacuum step of a blank, which is the same stack with a layer of HfO₂, less this stack's.", "check_against_measurements": "This method missed its check: for six elements, differences between mean shifts were 0.32 V off, where 0.25 was allowed and predicting no change gives 0.44. That supports a large change's direction, and not its size. The other quantities are unchecked. No measured shift was compared for In.", "limits": "There is no silicon channel, gate metal or fixed charge, and the layer was put at the interface by hand. The potentials have no explicit long-range electrostatics. PET-MAD's energies favour large dipoles more than r²SCAN's do, so it probably exaggerates differences between layers. The slab's free faces can set its gap. The melt's height is fixed by an assumed volume for each oxide, which the added thickness mostly repeats.", "note": "This is one small glass. Its step scatters from glass to glass by 0.6 to 1.2 V, depending on the layer, so only the mean of many is a prediction. A state's shares are as the DFT code divides it among the atoms, and another division would give other shares.", "zero_of_the_shifts": "The blank only adds HfO₂ to HfO₂, which should shift nothing, yet its vacuum step lies 0.26 ± 0.05 V from that of the stack with no layer, for an unknown cause. So the zero of these shifts is unsure by about that much, and those from the blank were mostly more negative than the measured ones. This layer's mean shift is negative from the blank and positive from the stack with no layer, so the calculation doesn't show which way it moves a threshold.", "threshold_shift_of_all_cells_V": {"mean": -0.026, "standard_error": 0.066, "cells": 124, "mean_from_the_stack_with_no_layer": 0.25}, "r2SCAN": {"vacuum_step_hafnia_less_silica_eV": -1.625, "slab_gap_eV": 3.209, "highest_filled_state_shares": {"Si": 0.01, "O": 0.95, "Hf": 0.03, "In": 0.01}, "lowest_empty_state_shares": {"Si": 0.04, "O": 0.55, "Hf": 0.04, "In": 0.37}, "threshold_shift_V": 0.233, "largest_force_left_eV_per_angstrom": 0.097, "dopants": {"In": {"effective_coordination_number": 4.79, "oxygen_bond_angstrom": 2.124, "share_of_its_oxygens_on_Si": 0.48, "share_of_its_oxygens_on_Hf": 0.59}}, "Si_O_Si_bridges": 41, "oxygens_on_one_Si": 14, "O_O_bonds": 0}, "structure_from_the_learned_potentials": {"cell_angstrom": [10.5, 10.5, 29.0], "elements": "Si O O O O O O O O O Si Si O Si O O O O O Si O O Si Si Si O O Si O O O O O Si Si Si Si O O O Si O Si O O Si O Si O O O O O O O Si Si O O Si O Si Si O O Si O O O O O Si Hf Hf O Hf Hf O O O Hf O Hf O O O O O O O O O O O Hf Hf O O O O O O O O O O O Hf O O O Hf O Hf Hf O Hf O O Hf O Hf Hf O O Hf O O Hf O O Hf Hf O Hf O O O Hf O Hf O O Hf In In In O O O In O In O O In In In O O O O O O", "tags": "01001000000011111010000110011010001111010101011010101011001001100001111011121212221222222221112211222112122112121211121212221112211121211112122111111111111111111111", "positions_angstrom": [[1.001, 0.464, 6.298], [0.844, 9.122, 9.86], [0.733, 9.462, 5.672], [10.414, 1.648, 5.957], [1.821, 10.4, 11.95], [9.079, 9.995, 8.636], [3.467, 5.588, 7.511], [7.79, 6.24, 5.31], [2.524, 7.428, 5.685], [0.857, 7.606, 7.623], [3.625, 1.691, 6.762], [9.263, 5.832, 5.893], [6.971, 0.446, 16.032], [5.689, 8.396, 10.8], [2.859, 4.799, 12.166], [7.144, 0.688, 12.217], [9.251, 5.869, 12.183], [1.061, 4.887, 7.86], [10.322, 8.771, 12.221], [0.24, 6.236, 8.253], [2.949, 3.075, 7.249], [9.174, 3.035, 7.99], [0.988, 7.881, 6.021], [9.65, 5.288, 10.749], [1.961, 3.982, 11.083], [4.939, 6.402, 5.362], [7.831, 2.153, 5.932], [0.96, 1.252, 11.709], [10.413, 6.413, 9.817], [4.55, 7.909, 7.442], [5.144, 1.545, 10.454], [6.599, 3.22, 7.99], [0.977, 0.293, 7.904], [2.572, 4.368, 8.123], [7.592, 2.004, 16.02], [0.093, 10.372, 9.177], [10.254, 1.325, 14.589], [7.288, 9.002, 10.54], [10.41, 6.859, 5.3], [5.427, 7.923, 12.326], [3.802, 6.824, 6.477], [7.693, 2.285, 10.151], [9.294, 2.764, 6.366], [8.405, 4.687, 9.853], [5.089, 1.95, 6.094], [2.886, 1.946, 15.342], [2.772, 4.148, 9.687], [7.906, 3.385, 8.967], [10.434, 1.53, 12.958], [3.947, 0.714, 7.995], [3.536, 6.129, 16.493], [9.305, 6.053, 7.517], [0.03, 1.009, 10.364], [6.349, 5.993, 7.472], [0.374, 4.217, 10.976], [6.575, 1.897, 11.27], [7.565, 9.588, 8.966], [6.233, 4.165, 5.535], [2.235, 7.746, 11.693], [6.339, 5.727, 5.866], [6.504, 0.295, 8.74], [4.966, 0.424, 9.282], [1.261, 8.958, 11.417], [2.498, 0.951, 5.85], [7.126, 8.416, 7.947], [6.422, 2.822, 6.403], [9.533, 4.225, 5.641], [9.044, 2.208, 15.239], [5.646, 7.14, 9.764], [6.2, 3.189, 12.147], [4.695, 9.52, 10.114], [5.906, 7.376, 8.177], [1.36, 2.826, 19.647], [8.631, 2.884, 19.511], [3.653, 8.385, 14.891], [8.696, 7.072, 23.271], [6.847, 0.344, 18.41], [1.692, 8.326, 21.686], [10.494, 9.41, 19.968], [1.695, 0.352, 21.881], [3.444, 9.738, 22.17], [5.194, 8.326, 21.688], [7.162, 5.6, 18.023], [10.448, 5.922, 23.694], [3.444, 3.116, 23.641], [8.695, 5.6, 21.885], [10.445, 8.362, 23.643], [5.193, 3.076, 21.685], [6.94, 3.114, 23.64], [6.944, 8.365, 23.646], [3.446, 0.675, 23.695], [10.221, 1.769, 19.523], [6.853, 7.064, 19.329], [6.483, 3.025, 15.546], [3.445, 4.487, 22.17], [10.445, 9.737, 22.173], [10.423, 6.962, 19.902], [2.364, 1.492, 18.742], [10.445, 3.114, 23.639], [6.944, 0.675, 23.699], [1.695, 3.077, 21.685], [4.938, 5.508, 13.871], [10.288, 4.293, 20.105], [3.445, 5.925, 23.697], [3.408, 6.877, 19.5], [8.694, 8.327, 21.688], [5.196, 0.351, 21.881], [8.718, 8.915, 15.913], [5.189, 4.584, 18.081], [5.194, 5.601, 21.882], [3.569, 0.603, 16.086], [6.944, 9.737, 22.175], [5.056, 1.469, 18.403], [1.696, 7.072, 23.268], [5.339, 3.073, 19.58], [6.682, 5.795, 16.094], [2.103, 7.56, 16.034], [8.694, 0.35, 21.886], [1.224, 1.598, 15.264], [5.195, 1.822, 23.268], [8.857, 6.928, 17.834], [8.694, 1.823, 23.27], [5.194, 7.072, 23.271], [6.943, 5.926, 23.695], [1.428, 4.232, 18.184], [3.453, 0.087, 18.134], [7.045, 9.548, 20.016], [10.445, 0.675, 23.695], [1.696, 1.824, 23.268], [1.436, 6.711, 17.855], [1.68, 6.592, 14.264], [1.615, 8.209, 19.491], [6.943, 4.488, 22.17], [3.366, 9.52, 19.972], [10.446, 4.488, 22.169], [2.179, 9.062, 17.604], [6.957, 4.316, 19.947], [3.546, 2.047, 13.879], [8.752, 8.296, 19.486], [1.697, 5.602, 21.878], [10.344, 5.58, 18.495], [3.441, 8.366, 23.64], [8.694, 3.076, 21.686], [3.152, 5.32, 18.277], [5.125, 8.136, 19.591], [8.481, 9.726, 12.562], [10.305, 7.063, 13.523], [8.341, 7.962, 13.785], [6.731, 8.432, 15.568], [10.429, 7.879, 15.648], [6.557, 6.859, 14.212], [3.273, 3.287, 16.172], [4.401, 3.578, 12.875], [5.267, 9.461, 17.852], [9.551, 10.32, 14.666], [5.004, 4.461, 15.863], [5.134, 9.704, 15.625], [3.448, 6.934, 13.117], [2.052, 2.412, 11.484], [6.998, 1.727, 19.945], [8.504, 9.56, 17.829], [3.453, 3.957, 19.969], [7.924, 1.996, 17.651], [8.76, 4.371, 18.026]]}, "structure_after_r2SCAN": {"cell_angstrom": [10.5, 10.5, 29.0], "elements": "Si O O O O O O O O O Si Si O Si O O O O O Si O O Si Si Si O O Si O O O O O Si Si Si Si O O O Si O Si O O Si O Si O O O O O O O Si Si O O Si O Si Si O O Si O O O O O Si Hf Hf O Hf Hf O O O Hf O Hf O O O O O O O O O O O Hf Hf O O O O O O O O O O O Hf O O O Hf O Hf Hf O Hf O O Hf O Hf Hf O O Hf O O Hf O O Hf Hf O Hf O O O Hf O Hf O O Hf In In In O O O In O In O O In In In O O O O O O", "tags": "01001000000011111010000110011010001111010101011010101011001001100001111011121212221222222221112211222112122112121211121212221112211121211112122111111111111111111111", "positions_angstrom": [[1.001, 0.464, 6.298], [0.793, 9.176, 9.861], [0.733, 9.462, 5.672], [10.414, 1.648, 5.957], [1.534, 10.462, 12.054], [9.079, 9.995, 8.636], [3.467, 5.588, 7.511], [7.79, 6.24, 5.31], [2.524, 7.428, 5.685], [0.857, 7.606, 7.623], [3.625, 1.691, 6.762], [9.263, 5.832, 5.893], [6.22, 0.973, 15.798], [5.644, 8.451, 10.764], [2.669, 4.809, 12.146], [6.94, 0.779, 12.211], [9.059, 5.869, 12.102], [1.061, 4.887, 7.86], [10.088, 8.803, 12.154], [0.24, 6.236, 8.253], [2.949, 3.075, 7.249], [9.174, 3.035, 7.99], [0.988, 7.881, 6.021], [9.546, 5.319, 10.691], [1.824, 3.977, 11.045], [4.939, 6.402, 5.362], [7.831, 2.153, 5.932], [0.724, 1.314, 11.671], [10.371, 6.437, 9.805], [4.55, 7.909, 7.442], [5.088, 1.618, 10.372], [6.599, 3.22, 7.99], [0.977, 0.293, 7.904], [2.572, 4.368, 8.123], [7.002, 2.429, 15.65], [0.062, 10.403, 9.15], [9.768, 1.567, 14.405], [7.253, 9.041, 10.539], [10.41, 6.859, 5.3], [5.318, 8.068, 12.281], [3.802, 6.824, 6.477], [7.688, 2.295, 10.155], [9.294, 2.764, 6.366], [8.318, 4.734, 9.784], [5.089, 1.95, 6.094], [2.399, 2.27, 15.1], [2.718, 4.128, 9.692], [7.906, 3.385, 8.967], [10.038, 1.614, 12.771], [3.947, 0.714, 7.995], [3.089, 6.49, 16.31], [9.305, 6.053, 7.517], [-0.087, 1.067, 10.274], [6.349, 5.993, 7.472], [0.242, 4.225, 10.912], [6.487, 1.988, 11.213], [7.565, 9.588, 8.966], [6.233, 4.165, 5.535], [2.066, 7.826, 11.624], [6.339, 5.727, 5.866], [6.504, 0.295, 8.74], [4.962, 0.448, 9.256], [1.064, 9.024, 11.439], [2.498, 0.951, 5.85], [7.126, 8.416, 7.947], [6.422, 2.822, 6.403], [9.533, 4.225, 5.641], [8.489, 2.47, 14.903], [5.635, 7.167, 9.765], [6.107, 3.341, 11.988], [4.658, 9.562, 10.082], [5.906, 7.376, 8.177], [0.777, 3.27, 19.342], [8.058, 3.364, 19.192], [3.21, 8.685, 14.662], [8.102, 7.546, 22.972], [6.277, 0.819, 18.049], [1.098, 8.801, 21.388], [9.924, 9.89, 19.678], [1.101, 0.826, 21.583], [2.851, 10.213, 21.872], [4.601, 8.801, 21.39], [6.572, 6.042, 17.825], [9.854, 6.397, 23.396], [2.851, 3.59, 23.343], [8.101, 6.074, 21.586], [9.851, 8.836, 23.345], [4.599, 3.55, 21.386], [6.347, 3.589, 23.342], [6.35, 8.839, 23.347], [2.852, 1.15, 23.396], [9.628, 2.246, 19.157], [6.35, 7.542, 19.078], [5.969, 3.495, 15.052], [2.851, 4.961, 21.872], [9.851, 10.211, 21.874], [9.799, 7.438, 19.563], [1.802, 1.922, 18.499], [9.852, 3.588, 23.341], [6.35, 1.149, 23.401], [1.101, 3.551, 21.387], [4.633, 5.7, 13.703], [9.708, 4.777, 19.795], [2.852, 6.399, 23.399], [2.896, 7.332, 19.289], [8.1, 8.801, 21.39], [4.603, 0.825, 21.582], [8.314, 9.006, 15.816], [4.65, 4.975, 17.857], [4.6, 6.075, 21.583], [2.999, 0.907, 15.848], [6.35, 10.212, 21.876], [4.462, 1.896, 18.149], [1.102, 7.546, 22.97], [4.769, 3.481, 19.315], [6.106, 6.224, 15.933], [1.686, 7.936, 15.819], [8.1, 0.825, 21.587], [0.728, 1.977, 15.032], [4.602, 2.296, 22.97], [8.31, 7.476, 17.423], [8.101, 2.297, 22.972], [4.6, 7.546, 22.972], [6.349, 6.4, 23.396], [0.863, 4.674, 17.885], [2.887, 0.517, 17.863], [6.454, 10.034, 19.709], [9.852, 1.149, 23.397], [1.102, 2.298, 22.97], [0.973, 7.131, 17.671], [1.323, 6.676, 14.207], [1.05, 8.67, 19.221], [6.35, 4.962, 21.871], [2.784, 9.976, 19.704], [9.852, 4.962, 21.871], [1.614, 9.482, 17.365], [6.385, 4.775, 19.666], [3.21, 2.262, 13.712], [8.18, 8.822, 19.198], [1.104, 6.076, 21.58], [9.806, 6.046, 18.176], [2.847, 8.84, 23.342], [8.1, 3.55, 21.388], [2.601, 5.763, 18.09], [4.587, 8.613, 19.306], [8.311, 9.849, 12.55], [9.967, 7.1, 13.442], [8.077, 8.041, 13.747], [6.337, 8.884, 15.262], [10.125, 8.121, 15.462], [6.168, 7.176, 14.038], [2.761, 3.62, 15.92], [4.361, 3.677, 12.835], [4.714, 9.875, 17.559], [9.142, 10.542, 14.605], [4.457, 4.828, 15.684], [4.64, 10.065, 15.32], [3.058, 6.89, 13.057], [1.863, 2.413, 11.438], [6.449, 2.193, 19.612], [7.947, 10.055, 17.541], [2.868, 4.394, 19.695], [7.294, 2.538, 17.289], [8.199, 4.885, 17.722]]}, "run_times": ["melt and quench of 2 cells with the learned potential PET-MAD, 64 runs (164 atoms): 2,241 to 4,167 s each on 4 vCPUs (AMD EPYC, Intel Xeon).", "r²SCAN relaxation, 127 runs (164 atoms): 98 to 1,196 s each on 16 vCPUs (AMD EPYC, Intel Xeon).", "HSE06 single point, 4 runs (164 atoms): 420 to 508 s each on 16 vCPUs (AMD EPYC)."]}